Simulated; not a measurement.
{"formula": "MgZnS2", "space_group": "Cm", "property": "band gap", "method": {"name": "HSE06, without phonons or spin–orbit coupling, but for the values that name the coupling", "program": "dft", "known_error": "In our tests on 150 semiconductors to which it gave 1 to 4 eV, HSE06 missed the measured gap by 0.3 eV on average, and was up to about 1 eV too narrow in ionic ones."}, "values": {"band_gap_eV": 3.87, "gap_type": "direct", "valence_top_at": "Γ", "conduction_bottom_at": "Γ", "least_direct_gap_eV": 3.87, "band_gap_with_spin_orbit_eV": 3.85}, "structure": {"cell": {"a": 12.955, "b": 3.899, "c": 6.781, "beta": 99.9}, "sites": [["Mg", "2a", 0, 0, 0], ["Mg", "2a", 0.2462, 0, 0.7398], ["Zn", "2a", 0.4947, 0, 0.4924], ["Zn", "2a", 0.7485, 0, 0.249], ["S", "2a", 0.1913, 0, 0.0678], ["S", "2a", 0.4372, 0, 0.8008], ["S", "2a", 0.6784, 0, 0.5451], ["S", "2a", 0.9322, 0, 0.3161]], "relaxed_in": "r²SCAN", "starting_structure": "a calculated one from the Alexandria database"}, "ground_state": {"method": "r²SCAN", "program": "dft", "energy_above_hull_meV_per_atom": 28, "band_gap_eV": 3.3, "magnetic_order": "none"}, "notes_on_the_results": {"notes": ["The gap with spin–orbit coupling is HSE06's, less the 0.02 eV that the coupling takes from the gap in r²SCAN on this structure."]}, "run_times": {"this_property": ["HSE06 single point with band energies (8 atoms, 36 k-points, bands at 2 k-points): 13 s on 16 vCPUs (AMD EPYC).", "r²SCAN+SOC single point with band energies (8 atoms, 60 k-points, with a search for the band edges over many further k-points): 19 s on 16 vCPUs (AMD EPYC).", "Together these used 8.5 vCPU-minutes.", "Of these, the runs added for a study of the band edges with spin–orbit coupling (methods run: r²SCAN+SOC) used 5.1 vCPU-minutes.", "A calculation may also rest on runs that weren't added for it."]}}